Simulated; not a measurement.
{"formula": "Ag(NO3)2", "space_group": "P2_1/c", "property": "electronic permittivity and Born charges", "method": {"name": "HSE06 perturbation theory, with the ions held, on the structure from r²SCAN+rVV10, in its magnetic order", "program": "dft", "known_error": "In our tests of HSE06 on 15 magnetic insulators, beside four in which it gave no value or didn't finish, the electronic permittivity was typically 6% from the measured one, and no crystal's mean error was much over 10%, except in two compounds of Eu, whose values were 20 and 51% too high, but no tested crystal was made of layers or chains or had a moment on a 4d or 5d metal."}, "notes": ["The indices and the reflectance, at normal incidence, hold well below the gap and above the vibrations, and the polarisability is by Clausius and Mossotti's relation. A single permittivity is a mean over directions, and the single index and the reflectance follow from the mean electronic permittivity. The principal indices are listed lowest first, and the birefringence is their spread.", "Tensors have x along a and y in the plane of a and b, and a Born tensor is that of the atom at its site's listed position, with a row for each direction of the field. An element's sites are numbered in the structure's order.", "The structure's stability wasn't tested in HSE06.", "The remaining notes are on the crystal's structure and ground state.", "Without a U, the gap in r²SCAN+rVV10 of a compound with moments on an open d shell can be several times too narrow.", "r²SCAN+rVV10 can choose the wrong magnetic order, or give one to a crystal that really has none."], "caution": "Some of these results are doubtful; see the notes after them.", "values": {"electronic_permittivity": 3.81, "refractive_index": 1.95, "principal_refractive_indices": [1.784, 1.938, 2.119], "birefringence": 0.335, "reflectance_below_the_gap": 0.104, "electronic_polarisability_Å3_per_formula_unit": 12.6, "electronic_permittivity_tensor": [[3.29, 0, -0.36], [0, 3.76, 0], [-0.36, 0, 4.38]], "born_charges_e": [{"site": "Ag", "mean": 2.47, "tensor": [[2.13, 0.49, -0.35], [0.84, 2.49, 0.62], [-0.82, 0.06, 2.78]]}, {"site": "N", "mean": 2.42, "tensor": [[1.65, -1.27, -0.33], [0.25, 1.89, 2.31], [1.94, 0.68, 3.74]]}, {"site": "O1", "mean": -1.19, "tensor": [[-0.78, 0.22, -0.29], [-0.19, -0.65, -0.99], [-1.1, -0.32, -2.13]]}, {"site": "O2", "mean": -1.4, "tensor": [[-0.78, -0.52, 0.52], [-0.13, -1.41, 1.52], [-0.13, 1.15, -2.01]]}, {"site": "O3", "mean": -1.07, "tensor": [[-1.16, 0.95, 0.27], [0.48, -1.08, -0.6], [-0.29, -0.18, -0.99]]}]}, "structure": {"cell": {"a": 4.392, "b": 6.336, "c": 8.26, "beta": 108.83}, "sites": [["Ag", "2a", 0, 0, 0], ["N", "4e", 0.3088, 0.1845, 0.3295], ["O", "4e", 0.0336, 0.2069, 0.2173], ["O", "4e", 0.3751, 0.198, 0.9608], ["O", "4e", 0.5053, 0.058, 0.3141]], "relaxed_in": "r²SCAN+rVV10", "starting_structure": "a guess, made by putting other elements into another crystal's structure, and relaxing or resizing it with learned potentials"}, "ground_state": {"method": "r²SCAN+rVV10", "program": "dft", "energy_above_hull_meV_per_atom": 0, "magnetic_order": "ferromagnetic", "kind_of_order_is_decided_in_this_method": false}, "notes_on_the_results": {"notes": ["Light that passes straight through the layers has indices of 1.938 and 2.118, which differ by 0.180.", "Where the gap without exact exchange is narrow or closed, as it is here, HSE06's electronic permittivity can be far off.", "The remaining notes are on the crystal's structure and ground state.", "The magnetic order is undecided, since the lowest states are too close to rank with confidence.", "The gap depends on the order: in r²SCAN+rVV10 and on the same k-points, another state, with opposed spins and no net moment, has a gap that is 0.26 eV wider."]}, "run_times": {"this_property": ["HSE06 single point (18 atoms, 40 k-points, spin-polarised): 42 s on 16 vCPUs (Intel Xeon).", "HSE06 DFPT permittivity and Born charges with their ground state (18 atoms, 40 k-points, further k-points of its own for the field's response, spin-polarised): 7.7 min on 32 vCPUs (Intel Xeon).", "Together these used 4.3 vCPU-hours."]}}